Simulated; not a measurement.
{"formula": "SrMg2Zn4", "space_group": "I4/mmm", "property": "Bader charges", "method": {"name": "r²SCAN, with Bader's analysis of the density", "program": "our DFT code", "known_error": "In our tests on over 100 crystals, our DFT code's and VASP's mean charges of an element differed by 0.01 e in the median, and by about 0.3 e at most, in perchlorates, where our DFT code's match a calculation with all the electrons."}, "notes": ["A Bader charge is not an oxidation state: in a salt it's usually smaller, and in an alloy it also counts how the atoms share the space.", "Our own script averages the atoms' charges, and gives any maximum of the density on a bond between two like atoms of a non-metal or metalloid to those atoms.", "Electrons between the atoms, as in an electride, count as an atom's unless the density has a maximum there."], "values": {"mean_charges_e": {"Sr": 1.31, "Mg": 1.47, "Zn": -1.06}, "mean_basin_volumes_Å3": {"Sr": 19.0, "Mg": 7.3, "Zn": 26.4}}, "structure": {"cell": {"a": 6.975, "c": 5.714}, "sites": [["Sr", "2a", 0, 0, 0], ["Mg", "4d", 0, 0.5, 0.25], ["Zn", "8h", 0.3183, 0.3183, 0]], "relaxed_in": "r²SCAN", "starting_structure": "a calculated one from the Open Quantum Materials Database"}, "ground_state": {"method": "r²SCAN", "program": "our DFT code", "energy_above_hull_meV_per_atom": 4, "magnetic_order": "none"}, "run_times": {"this_property": ["Our DFT code, r²SCAN single point with Bader charges (7 atoms, 9×9×9 k-mesh): 17 s on 4 vCPUs (AMD EPYC)."]}}